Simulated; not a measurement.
{"formula": "Mo2SeS3", "space_group": "P-6m2", "property": "Pockels effect", "method": {"name": "r²SCAN perturbation theory for χ⁽²⁾, the Raman tensors and the Born charges, and r²SCAN+rVV10 finite displacements for the vibrations at Γ, in a clamped cell at 0 K and at low optical frequency", "program": "The DFT code, with our own scripts for combining those by Veithen, Gonze and Ghosez's formula", "known_error": "In our tests on three crystals whose gaps in r²SCAN are under 1.5 eV, CdSe's r was 0.9 times the measured one, GaAs's 1.4 times, and CuCl's had the wrong sign."}, "notes": ["r is in Voigt's notation, with x along a and z along c. Symmetry gives the entries that aren't listed, and all change sign in the inverted crystal.", "Each largest value is over all polarisations of the light and directions of the field. The field's sense, which isn't given, is the one that makes r positive, and its parts' signs follow that.", "A field E changes the refractive index n by −n³rE/2."], "caution": "The crystal's structure or ground state is in some doubt; see the notes after the results.", "values": {"largest_r_pm_per_V": 0.06, "largest_n3r_pm_per_V": 3.52, "largest_n3r_over_the_permittivity_along_the_field_pm_per_V": 0.23, "of_the_largest_r": {"light_polarised": "along a", "field": "at θ = 90° from z and φ = 90° from x", "electrons_part_pm_per_V": 0.06, "ions_part_pm_per_V": 0.0, "clamped_permittivity_along_the_field": 15.4, "vibrations_that_give_most": [{"frequency_cm-1": 378, "part_pm_per_V": 0.05, "kinetic_energy": "60% on S and 40% on Mo"}, {"frequency_cm-1": 294, "part_pm_per_V": -0.03, "kinetic_energy": "62% on Mo and 38% on Se"}, {"frequency_cm-1": 379, "part_pm_per_V": -0.03, "kinetic_energy": "60% on S and 40% on Mo"}]}, "of_the_largest_n3r_over_the_permittivity": {"light_polarised": "along a", "field": "at θ = 54° from z and φ = 90° from x", "refractive_index": 3.893, "r_pm_per_V": 0.05, "electrons_part_pm_per_V": 0.05, "ions_part_pm_per_V": 0.0, "clamped_permittivity_along_the_field": 12.2, "vibrations_that_give_most": [{"frequency_cm-1": 378, "part_pm_per_V": 0.04, "kinetic_energy": "60% on S and 40% on Mo"}, {"frequency_cm-1": 294, "part_pm_per_V": -0.02, "kinetic_energy": "62% on Mo and 38% on Se"}]}, "r_pm_per_V": {"r22": -0.06}, "electrons_parts_pm_per_V": {"r22": -0.06}, "ions_parts_pm_per_V": {"r22": 0.0}, "refractive_indices_for_light_polarised": {"across c": 3.893, "along c": 2.463}}, "structure": {"cell": {"a": 3.204, "c": 25.206}, "sites": [["Mo", "1a", 0, 0, 0], ["Mo", "1b", 0, 0, 0.5], ["Mo", "2h", "1/3", "2/3", 0.2456], ["Se", "2h", "1/3", "2/3", 0.4328], ["S", "2g", 0, 0, 0.1843], ["S", "2g", 0, 0, 0.307], ["S", "2h", "1/3", "2/3", 0.0613]], "relaxed_in": "r²SCAN+rVV10", "starting_structure": "a calculated one from the Alexandria database"}, "ground_state": {"method": "r²SCAN+rVV10", "program": "dft", "energy_above_hull_meV_per_atom": 9, "magnetic_order": "none"}, "notes_on_the_results": {"notes": ["The electrons' response keeps r²SCAN's own gap, which is about 1.1 eV on its k-mesh, though a mesh can miss the band edges. The cell is clamped, as above its acoustic resonances, so the part that a piezoelectric strain adds is left out.", "The product n³r is largest for about the same light and field as r.", "The remaining notes are on the crystal's structure and ground state.", "The crystal's relaxation began in space group P3m1 with 12 atoms in the primitive cell, and ended within 0.03 Å of the higher symmetry of space group P-6m2.", "At its size, the gap in r²SCAN+rVV10 is typically 20 to 40% too narrow, by our tests, and can be under half the real one."]}, "run_times": {"this_property": ["r²SCAN DFPT Raman tensors and χ⁽²⁾ with their ground state (12 atoms, 49 k-points, 338-point k-mesh for the density and further k-points of its own for the field's response): 2.2 min on 16 vCPUs (AMD EPYC).", "r²SCAN+rVV10 finite-difference Γ-point phonons with their ground state (12 atoms, 200 k-points): 2.1 min on 16 vCPUs (AMD EPYC).", "r²SCAN DFPT permittivity and Born charges with their ground state (12 atoms, 200 k-points, further k-points of its own for the field's response): 32 s on 16 vCPUs (AMD EPYC).", "Together these used 78 vCPU-minutes."]}}